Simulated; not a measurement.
{"formula": "K2HfOsO6", "space_group": "Fm-3m", "property": "magnetic ground state among collinear orders", "method": {"name": "r²SCAN", "program": "dft", "known_error": "On oxides and halides that come out as metals without a U in our tests, it told rightly whether a magnet has a net moment or is an antiferromagnet in 25 of 44, and gave moments to 32 of 38 that have no magnetic order. Its competing phases and elements may have used any of our builds. Put on one zero, their energies agreed within 0.13 meV per atom in nine of ten, but about one magnetic run in fifty ended in another state."}, "notes": ["The moments are spins alone, and a site's is that within a sphere whose radius is about 0.4 of its atom's shortest bond. That holds only a third to three quarters of a 4d or 5d ion's spin.", "The values with spin–orbit coupling rest on a further run, with no atom moved and the spins started along c. All the others leave it out.", "Without a U, r²SCAN can turn an insulating oxide or halide with moments into a metal.", "The magnetic orders were compared without spin–orbit coupling, which is strong on Os, and can change which is lowest.", "r²SCAN can give a metal moments that are too large, or that the real one lacks, and can choose the wrong order."], "caution": "Some of these results are doubtful; see the notes after them.", "structure": {"cell": {"a": 7.982}, "sites": [["K", "8c", 0.25, 0.25, 0.25], ["Hf", "4a", 0, 0, 0], ["Os", "4b", 0.5, 0.5, 0.5], ["O", "24e", 0.2601, 0, 0]], "relaxed_in": "r²SCAN", "starting_structure": "a calculated one from the Open Quantum Materials Database"}, "values": {"magnetic_order": "antiferromagnetic", "kind_of_order_is_decided_in_this_method": true, "net_moment_μB_per_formula_unit": 0.0, "site_moments_μB": {"Os": [0.75, -0.75], "O": [0.06, -0.06]}, "with_spin_orbit": {"sizes_of_spin_moments_μB": {"Os": 0.69}}, "without_it_on_the_same_k_points": {"sizes_of_spin_moments_μB": {"Os": 0.75}}, "list_of_orders": [{"order": "the ground state's order (spins opposed in half of the Os–Os pairs at 5.65 Å)", "energy_meV_per_magnetic_atom": -51}, {"order": "spins opposed in 2/3 of the Os–Os pairs at 5.65 Å", "energy_meV_per_magnetic_atom": -4.4}, {"order": "parallel spins", "energy_meV_per_magnetic_atom": 0}, {"order": "no moments", "energy_meV_per_magnetic_atom": 68}]}, "ground_state": {"method": "r²SCAN", "program": "dft", "energy_above_hull_meV_per_atom": 0}, "notes_on_the_results": {"notes": ["By their coarse meshes of k-points, the list's energies can be several meV off.", "Spins are opposed in half of the Os–Os pairs at 5.64 Å and in all at 7.98 Å. The spins form alternating (111) layers, 4.6 Å apart.", "This is the lowest state found from 14 collinear starts. The list's distances and energies, per Os, are from rougher runs with fewer k-points, on the structure relaxed from parallel spins. With the two compared states relaxed and with the full k-points, this state lies 66 meV per Os below parallel spins."]}}